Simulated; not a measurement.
{"formula": "CaCo2Ga9", "space_group": "P6/mmm", "property": "optical response and colour of a metal", "method": {"name": "r²SCAN", "program": "dft", "known_error": "In our tests on 21 metals, its reflectance near 633 nm missed the measured one by 4 percentage points in the median, but by 19 to 28 in copper, TiN and AuAl₂, and in an earlier test by 38 in VN."}, "notes": ["The spectrum is that of independent particles, without local fields or spin–orbit coupling. The free electrons' damping isn't calculated, but taken as 0.1 eV. The transitions between bands are smeared by 0.1 eV, and their lifetimes, which would smooth peaks and dips, are left out.", "A reflectance is a flat surface's at normal incidence, and the colour is that of its mirror reflection in daylight. They and ε are means over polarisations. The film is free-standing and has that mean ε, and the sunlight is AM1.5G. The sphere is far smaller than the wavelength, and a value for a range is a mean over photon energy.", "The lowest plasmon is taken as the first energy at which ε₁ rises through zero with an ε₂ under 2, or under 5 if that zero is sharp. The strongest peak of energy loss can lie far higher. Over 8 eV ε₁ often grazes zero, so the plasmon can be many eV wide, and another zero could have counted. Its energy hasn't been tested against measurement.", "The remaining notes are on the crystal's structure and ground state.", "r²SCAN puts the magnetic metals Cr, Fe and Co too low in energy beside many of their compounds, so one that has been made can seem unstable, most of all where that element is among its competing phases."], "values": {"unscreened_plasma_energy_of_free_electrons_eV": 3.48, "least_unscreened_plasma_energy_over_polarisations_eV": 3.27, "polarisation_of_plasmon_and_onset": "along c", "lowest_plasmon_eV": 14.5, "interband_onset_eV": null, "reflectance_percent": {"450 nm": 58, "550 nm": 61, "633 nm": 60, "650 nm": 60}, "permittivity_at_633_nm": {"ε1": 4.5, "ε2": 37}, "interband_ε2": {"0.5 eV": 8.9, "0.75 eV": 14, "1 eV": 25, "1.25 eV": 37, "1.5 eV": 37, "2 eV": 36, "3 eV": 25, "5 eV": 9.0}, "colour_CIELAB": {"L*": 82, "a*": -1, "b*": 2, "C*": 2}, "sunlight_absorbed_by_an_opaque_piece_percent": 42, "daylight_through_a_10_nm_film_percent": 13, "width_of_hyperbolic_range_eV": 0.0, "absorption_of_a_small_sphere_in_water_um2_per_um3": {"400 to 700 nm": 8.8, "700 to 1350 nm": 2.7}, "mean_interband_ε2_from_800_to_2500_nm": 25}, "structure": {"cell": {"a": 7.806, "c": 3.8}, "sites": [["Ca", "1a", 0, 0, 0], ["Co", "2c", "1/3", "2/3", 0], ["Ga", "3f", 0.5, 0, 0], ["Ga", "6m", 0.2071, 0.4142, 0.5]], "relaxed_in": "r²SCAN", "starting_structure": "a calculated one from the Alexandria database"}, "ground_state": {"method": "r²SCAN", "program": "dft", "energy_above_hull_meV_per_atom": 14, "magnetic_order": "none"}, "notes_on_the_results": {"notes": ["The free electrons' plasma energy is 3.48 eV (3.3 across c and 3.9 along c). The plasmon is given for light polarised along c, where the crystal conducts best. That polarisation's ε₁ first rises through zero at 0.59 eV, but with an ε₂ of 13 that is too damped to count as a plasmon. The lowest zero that is sharp, or has little loss, is the plasmon at 14.50 eV.", "Up to 8 eV, the mean ε₂ of the transitions between bands has a local peak of 41 at 1.8 eV. For light polarised along c, the ε₂ of the transitions between bands is already over 1 at 0.3 eV, the lowest energy that is looked at, so no onset is given. A clear window, in which it stays under 1 just above the plasmon, is looked for only where the plasmon lies under 5 eV.", "At 633 nm, by axis, ε is 0.96 + 45i across c and 12 + 22i along c. Depending on the polarisation, it reflects 65% across c and 50% along c, a contrast of 15 points.", "The absorption of a small sphere of it in water has no strong, clear peak between 0.5 and 5 eV, but rises to 50 μm² per μm³ by 5 eV. The sphere's plasmon needs ε₁ near −3.5 and a small ε₂.", "From 1.99 eV to 3.13 eV, ε₁ is negative for one polarisation and positive for another, and that is the widest of several such stretches. But to count as hyperbolic it has to be larger in size than ε₂ in both, and no such range is 0.05 eV wide. Within that stretch it comes nearest at 2.44 eV, where ε is −8.1 + 29i across c and 6.9 + 22i along c."]}, "run_times": {"this_property": ["r²SCAN single point with independent-particle optics (12 atoms, 432 k-points, 156 bands, k·p interpolation between the k-points): 1.9 min on 4 vCPUs (AMD EPYC)."]}}